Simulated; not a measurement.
{"formula": "Ba2ScO3F", "space_group": "P4/nmm", "property": "spin–orbit splittings at the band edges", "method": {"name": "r²SCAN with spin–orbit coupling", "program": "dft", "known_error": "In our tests on 11 semiconductors with no atom heavier than tellurium, r²SCAN's split-off energies were typically 5% under the measured ones (in Carrier and Wei, arXiv:cond-mat/0403409), while its gaps are usually too narrow, and its spin splittings have had only one test against measurement (Sakano et al., arXiv:1205.3005)."}, "notes": ["The bands, and so the gap, were made self-consistent with spin–orbit coupling, with no atom moved.", "The crystal has an inversion, which with time reversal keeps every level twofold, so no band's spins are split.", "Coordinates of k are in the reciprocal axes of the conventional cell.", "The remaining notes are on the crystal's structure and ground state.", "The gap in r²SCAN is typically 20 to 30% too narrow, by our tests."], "values": {"r²SCAN_gap_without_the_coupling_eV": 3.96, "r²SCAN_gap_with_the_coupling_eV": 3.97, "valence_top_at": "near k = (0.5, 0.5, 0.17)", "conduction_bottom_at": "Γ", "valence_spin_splitting_meV": 0, "valence_spin_splitting_coefficient_α_eV_Å": 0, "conduction_spin_splitting_meV": 0, "conduction_spin_splitting_coefficient_α_eV_Å": 0}, "structure": {"origin_choice": 2, "cell": {"a": 4.137, "c": 13.693}, "sites": [["Ba", "2c", 0.25, 0.25, 0.1037], ["Ba", "2c", 0.25, 0.25, 0.3792], ["Sc", "2c", 0.25, 0.25, 0.7648], ["O", "2c", 0.25, 0.25, 0.9106], ["O", "4f", 0.75, 0.25, 0.2568], ["F", "2c", 0.25, 0.25, 0.5791]], "relaxed_in": "r²SCAN", "starting_structure": "a calculated one from the Open Quantum Materials Database"}, "ground_state": {"method": "r²SCAN", "program": "dft", "energy_above_hull_meV_per_atom": 0, "magnetic_order": "none"}, "notes_on_the_results": {"notes": ["Without the coupling, neither edge is a threefold level that lies clear of the other bands, so no split-off energy is given."]}, "run_times": {"this_property": ["r²SCAN+SOC single point with band energies (14 atoms, 36 k-points, with a search for the band edges over many further k-points): 19 s on 16 vCPUs (AMD EPYC)."]}}